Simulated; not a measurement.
{"material": "amorphous Si₅₄Mg₄₆ oxide", "family": "silicate glasses and oxynitrides", "design": {"base": "Si", "second": "Mg", "second_percent": 46, "third": null, "third_percent": 0, "fourth": null, "fourth_percent": 0, "nitrogen": 0}, "nominal_atomic_percent": {"Mg": 18.11, "O": 60.63, "Si": 21.26}, "method": "One cell of this glass, which learned potentials quenched from the melt and DFT then relaxed. One cell's values scatter about the glass's. Springs kept the hot anions from pairing. So fast a quench leaves more disorder than a real glass has, and the composition may really crystallise or unmix. VASP then calculated the cells in r²SCAN+rVV10 at one k-point, without spin. A cell counts as relaxed if no force is over 0.15 eV/Å. A learned potential proposes how the ions follow a strain or a field, and directions in which it slides are pinned. That can leave one cell's modulus a fifth too high. The moduli are Voigt's averages, an upper bound. Neighbours are counted within 1.32 times the cation's usual distance to its three nearest anions, and their means are over the cations. The mean bond length averages each kind of bond's median. The formation energy is from the elements' crystals and molecules, whose runs had their own cutoff and k-meshes, with no correction. The electrons' responses are plain r²SCAN's. The spectrum is of independent electrons on a finer mesh, with the empty bands raised by HSE06's shift. Tauc's line is fitted where α is 30,000 to 200,000 per cm, and no gap is given where it ends well below the cells' lowest transitions. The index is at 633 nm, from ε∞ in a finite field, with that spectrum's dispersion.", "check_against_measurements": {"summary": "Against measurements on dense films and bulk glasses of oxides and oxynitrides, this method's mean error, and its root-mean-square error in a change, were: density 1% low and 5% (45 cases); Young's modulus 18% low and 21% (29 cases); index 1% high and 3% (34 cases); dielectric constant κ 3% low and 37% (76 cases); Tauc gap 13% low and 23% (31 cases, and 1 with no value). Over amorphous materials of all sorts, they were 1% high and 2% for 50 bond lengths, and 1% high and 13% for 53 coordination numbers. No formation energy or thermal conductivity was compared.", "properties": {"density": {"bar": "met", "least_change_taken_as_resolved": "12%"}, "Young's modulus": {"bar": "missed, with an error in a change of 21% (23% among films), against a bar of 11% and 64% for predicting no change", "least_change_taken_as_resolved": "26%"}, "refractive index": {"bar": "missed, with an error in a change of 4.1% among films, against a bar of 3.5% and 19% for predicting no change", "least_change_taken_as_resolved": "7%"}, "dielectric constant κ": {"bar": "missed, with an error in a change of 37% (45% among films), against a bar of 15% and 90% for predicting no change", "least_change_taken_as_resolved": "45%"}, "Tauc gap": {"bar": "missed, with an error in a change of 23%, against a bar of 9% and 39% for predicting no change", "least_change_taken_as_resolved": "26%"}, "mean bond length": {"bar": "missed, with an error in a change of 2.7% among films, against a bar of 2% and 22% for predicting no change", "least_change_taken_as_resolved": "4%"}, "mean coordination number": {"bar": "missed, with an error in a change of 13% (15% among films), against a bar of 10% and 69% for predicting no change", "least_change_taken_as_resolved": "17%"}}}, "atoms_in_the_cell": {"Mg": 18, "O": 60, "Si": 21}, "density_g_per_cm3": 2.755, "youngs_modulus_gpa": 98.827, "mean_coordination": 4.385, "mean_bond_length_angstrom": 1.832, "formation_energy_ev_per_atom": -2.98, "bulk_modulus_gpa": 66.354, "shear_modulus_gpa": 39.475, "failures": [], "structure_from_the_learned_potential": {"cubic_cell_side_angstrom": 10.654, "positions_angstrom": {"Mg": [[6.01, 2.721, 9.238], [3.501, 7.988, 4.608], [9.06, 3.706, 9.645], [4.028, 7.531, 7.594], [5.514, 4.316, 4.375], [8.334, 4.635, 5.38], [0.216, 6.291, 3.417], [0.366, 2.549, 7.79], [7.717, 8.874, 9.826], [7.589, 5.987, 2.656], [6.165, 10.127, 4.693], [0.789, 3.934, 0.987], [7.469, 0.687, 1.336], [9.065, 8.896, 7.339], [9.371, 8.286, 4.708], [5.148, 6.543, 0.007], [3.142, 2.82, 10.106], [3.733, 2.094, 6.447]], "O": [[5.319, 1.032, 5.782], [6.874, 7.136, 9.567], [2.499, 8.949, 0.866], [0.864, 5.845, 7.528], [4.313, 3.151, 8.098], [3.379, 10.526, 9.652], [3.457, 5.561, 6.838], [7.196, 4.201, 9.133], [1.438, 5.242, 2.266], [9.516, 8.268, 9.091], [10.575, 8.858, 6.149], [2.616, 8.275, 6.364], [6.296, 0.176, 2.779], [4.103, 7.999, 9.521], [3.94, 3.63, 5.329], [3.759, 6.442, 1.428], [7.972, 10.138, 8.289], [1.465, 10.15, 7.789], [0.034, 8.718, 1.543], [3.778, 0.734, 2.144], [0.657, 6.459, 10.035], [5.017, 9.459, 0.894], [6.804, 6.014, 4.566], [6.356, 5.378, 1.24], [9.937, 6.202, 5.225], [1.736, 2.129, 6.352], [7.193, 1.221, 10.067], [2.738, 4.878, 9.236], [9.94, 3.961, 6.537], [5.17, 5.685, 8.694], [7.109, 2.889, 1.521], [6.861, 3.32, 5.437], [4.923, 3.314, 0.089], [8.133, 9.398, 1.034], [4.935, 3.671, 2.735], [7.73, 8.33, 5.792], [1.892, 1.825, 8.955], [0.414, 3.946, 9.445], [1.212, 0.298, 2.12], [0.772, 10.413, 10.258], [2.153, 2.571, 1.124], [10.321, 1.402, 4.917], [9.002, 7.38, 3.008], [2.029, 2.029, 3.757], [9.561, 3.525, 0.966], [9.185, 9.904, 3.684], [8.614, 4.374, 3.291], [4.601, 9.266, 3.673], [8.975, 5.717, 9.014], [7.265, 6.033, 7.057], [6.99, 1.825, 7.61], [9.043, 6.97, 0.658], [9.38, 1.881, 8.671], [1.793, 10.451, 5.179], [3.648, 5.864, 4.105], [8.837, 1.669, 2.77], [5.229, 7.659, 6.05], [1.918, 7.436, 3.388], [7.783, 0.827, 5.196], [1.458, 4.898, 5.19]], "Si": [[3.062, 4.938, 5.331], [3.757, 9.184, 10.529], [5.727, 3.86, 1.399], [9.148, 8.307, 1.651], [6.718, 1.832, 5.994], [7.21, 5.773, 8.721], [0.187, 5.235, 6.176], [6.704, 7.049, 5.86], [1.154, 5.301, 9.02], [4.87, 10.206, 2.379], [1.435, 9.367, 6.368], [9.072, 0.747, 4.124], [8.567, 3.202, 2.187], [2.347, 1.462, 2.271], [1.85, 0.253, 9.151], [2.717, 6.245, 2.581], [9.729, 6.892, 9.837], [4.01, 4.738, 8.165], [1.12, 9.76, 1.048], [8.014, 1.034, 8.678], [1.286, 1.347, 5.027]]}}, "structure_relaxed_by_dft": {"cubic_cell_side_angstrom": 10.62, "positions_angstrom": {"Mg": [[5.99, 2.707, 9.201], [3.483, 7.947, 4.595], [9.042, 3.699, 9.607], [3.999, 7.522, 7.566], [5.495, 4.28, 4.352], [8.306, 4.622, 5.359], [0.191, 6.257, 3.371], [0.364, 2.55, 7.765], [7.667, 8.867, 9.795], [7.549, 5.978, 2.648], [6.176, 10.029, 4.712], [0.79, 3.891, 0.97], [7.448, 0.692, 1.337], [9.015, 8.872, 7.306], [9.351, 8.246, 4.694], [5.127, 6.52, 0.007], [3.137, 2.811, 10.058], [3.728, 2.056, 6.44]], "O": [[5.305, 0.998, 5.772], [6.847, 7.125, 9.547], [2.504, 8.925, 0.879], [0.868, 5.842, 7.498], [4.297, 3.131, 8.075], [3.373, 10.505, 9.625], [3.453, 5.54, 6.805], [7.18, 4.18, 9.106], [1.426, 5.21, 2.239], [9.473, 8.265, 9.061], [10.527, 8.846, 6.125], [2.595, 8.246, 6.346], [6.302, 0.169, 2.798], [4.085, 7.968, 9.488], [3.939, 3.595, 5.322], [3.745, 6.43, 1.416], [7.915, 10.107, 8.244], [1.442, 10.126, 7.772], [0.038, 8.684, 1.552], [3.785, 0.722, 2.16], [0.662, 6.478, 10.003], [5.027, 9.433, 0.886], [6.768, 5.986, 4.547], [6.329, 5.361, 1.235], [9.896, 6.193, 5.205], [1.734, 2.145, 6.34], [7.17, 1.219, 10.039], [2.748, 4.888, 9.205], [9.901, 3.951, 6.527], [5.185, 5.664, 8.651], [7.077, 2.875, 1.526], [6.849, 3.293, 5.397], [4.905, 3.305, 0.075], [8.102, 9.39, 1.027], [4.884, 3.648, 2.72], [7.676, 8.329, 5.738], [1.88, 1.833, 8.923], [0.428, 3.954, 9.423], [1.218, 0.299, 2.146], [0.768, 10.395, 10.249], [2.167, 2.553, 1.109], [10.289, 1.397, 4.908], [8.953, 7.354, 3.006], [2.027, 2.059, 3.747], [9.53, 3.506, 0.955], [9.166, 9.855, 3.648], [8.594, 4.372, 3.282], [4.612, 9.193, 3.659], [8.947, 5.707, 8.988], [7.256, 6.029, 7.028], [6.969, 1.829, 7.583], [9.009, 6.963, 0.666], [9.36, 1.871, 8.645], [1.801, 10.434, 5.166], [3.63, 5.832, 4.08], [8.812, 1.664, 2.767], [5.195, 7.637, 6.028], [1.895, 7.404, 3.384], [7.776, 0.798, 5.192], [1.447, 4.865, 5.169]], "Si": [[3.052, 4.901, 5.306], [3.754, 9.158, 10.499], [5.696, 3.843, 1.393], [9.111, 8.304, 1.664], [6.701, 1.808, 5.967], [7.173, 5.757, 8.695], [0.183, 5.224, 6.155], [6.67, 7.027, 5.832], [1.163, 5.315, 8.996], [4.879, 10.162, 2.387], [1.423, 9.347, 6.349], [9.049, 0.731, 4.108], [8.541, 3.192, 2.182], [2.36, 1.466, 2.275], [1.838, 0.262, 9.129], [2.699, 6.217, 2.567], [9.691, 6.89, 9.81], [4.013, 4.723, 8.13], [1.122, 9.731, 1.068], [7.989, 1.032, 8.645], [1.288, 1.363, 5.012]]}}, "run_times": ["melt and quench on the learned potential PET-MAD-S 1.6 (with VASP's single points, to correct its pressure), 6 runs (99 atoms): 6,031 to 7,534 s each on 4 vCPUs (AMD EPYC).", "r²SCAN+rVV10 relaxation in VASP, 6 runs (99 atoms): 182 to 453 s each on 16 vCPUs (AMD EPYC, Intel Xeon).", "r²SCAN response to a field in VASP, 4 runs (99 atoms): 802 to 1,034 s each on 16 vCPUs (AMD EPYC, Intel Xeon).", "r²SCAN+rVV10 force constants in VASP, 4 runs (99 atoms): 371 to 668 s each on 16 vCPUs (AMD EPYC, Intel Xeon).", "r²SCAN+rVV10 elastic constants in VASP, 6 runs (99 atoms): 610 to 1,196 s each on 16 vCPUs (AMD EPYC, Intel Xeon).", "HSE06 levels in VASP, 4 runs (99 atoms): 79 to 137 s each on 16 vCPUs (AMD EPYC, Intel Xeon).", "r²SCAN optical spectrum in VASP, 4 runs (99 atoms): 330 to 499 s each on 16 vCPUs (AMD EPYC)."]}